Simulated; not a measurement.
{"formula": "C16H28CuN2O10S4", "space_group": "P-1", "property": "band gap", "method": {"name": "HSE06, without phonons or spin–orbit coupling", "program": "dft", "known_error": "In our tests on nine magnetic oxides of copper, HSE06's gap was always wider than the measured one, by 1.4 eV on average."}, "notes": ["The least direct gap is taken within one spin.", "Coordinates of k are in the reciprocal axes of the conventional cell.", "The remaining notes are on the crystal's structure and ground state.", "r²SCAN+rVV10 can choose the wrong magnetic order, or give one to a crystal that really has none."], "caution": "The crystal's structure or ground state is in some doubt; see the notes after the results.", "values": {"band_gap_eV": 1.59, "gap_type": "between opposite spins", "valence_top_at": "zone-boundary point k = (0, 0.5, 0)", "conduction_bottom_at": "zone-boundary point k = (0.5, −0.5, 0)", "least_direct_gap_eV": 1.62, "least_direct_gap_at": "zone-boundary point k = (0.5, −0.5, 0.5)", "sizes_of_the_largest_moments_within_atomic_spheres_μB": {"Cu": 0.47}}, "structure": {"cell": {"a": 5.978, "b": 8.368, "c": 12.466, "alpha": 104.36, "beta": 95.11, "gamma": 107.19}, "sites": [["N", "2i", 0.2644, 0.3694, 0.817], ["H", "2i", -0.0088, 0.4361, 0.7433], ["H", "2i", -0.0077, 0.0589, 0.6737], ["H", "2i", 0.0015, 0.6614, 0.6465], ["H", "2i", 0.0985, 0.7177, 0.1801], ["H", "2i", 0.1045, 0.3456, 0.5539], ["H", "2i", 0.1044, 0.1312, 0.4962], ["H", "2i", 0.2188, 0.8684, 0.3876], ["H", "2i", 0.2036, 0.8261, 0.7302], ["H", "2i", 0.3, 0.4685, 0.8922], ["H", "2i", 0.2941, 0.2651, 0.8392], ["H", "2i", 0.3399, 0.7448, 0.5825], ["H", "2i", 0.384, 0.5376, 0.207], ["H", "2i", 0.417, 0.547, 0.7301], ["H", "2i", 0.4189, 0.1696, 0.651], ["Cu", "1a", 0, 0, 0], ["C", "2i", 0.0334, 0.8272, 0.3472], ["C", "2i", 0.0136, 0.3193, 0.7601], ["C", "2i", 0.134, 0.233, 0.5748], ["C", "2i", 0.3095, 0.7589, 0.0248], ["C", "2i", 0.3923, 0.2864, 0.6344], ["C", "2i", 0.434, 0.657, 0.4407], ["C", "2i", 0.4399, 0.9323, 0.1186], ["C", "2i", 0.4389, 0.4289, 0.7447], ["O", "2i", 0.1721, 0.7187, 0.6697], ["O", "2i", 0.2829, 0.5124, 0.4165], ["O", "2i", 0.3677, 0.0563, 0.8284], ["O", "2i", 0.4045, 0.6453, 0.0142], ["O", "2i", 0.4621, 0.7818, 0.5338], ["S", "2i", 0.0422, 0.7319, 0.9471], ["S", "2i", 0.3105, 0.0913, 0.1455]], "relaxed_in": "r²SCAN+rVV10", "starting_structure": "a measured one from the Crystallography Open Database"}, "ground_state": {"method": "r²SCAN+rVV10", "program": "dft", "energy_above_hull_meV_per_atom": 136, "band_gap_eV": 0.51, "magnetic_order": "ferromagnetic", "kind_of_order_is_decided_in_this_method": false}, "notes_on_the_results": {"notes": ["The valence top is in the majority spin, and the conduction bottom in the other.", "The remaining notes are on the crystal's structure and ground state.", "Its volume ends 6% smaller than in the measured structure from which it began. The calculation leaves out thermal and zero-point expansion.", "The magnetic order is undecided, since the lowest states are too close to rank with confidence."]}, "run_times": {"this_property": ["HSE06 single point with band energies (61 atoms, 18 k-points, bands at 6 k-points, spin-polarised): 84 s on 32 vCPUs (Intel Xeon)."]}}